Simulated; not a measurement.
{"formula": "CsGdZnTe3", "space_group": "Cmcm", "property": "the band gap in LAK, TASK, mTASK or HLE17, semilocal stand-ins for a hybrid", "method": {"name": "a meta-GGA made for gaps, starting from the crystal as relaxed in r²SCAN+rVV10", "program": "VASP 6.6.1", "settings": {"functional": "HLE17"}, "run_in": "HLE17", "in_general": "Each meta-GGA is self-consistent on the ground state's structure and magnetic order, without spin–orbit coupling. In our tests against measured gaps, mean errors for s–p semiconductors and wide-gap insulators were: TASK +0.1 and −0.5 eV, mTASK +0.4 and +0.5, LAK −0.2 and −2.4, HLE17 −0.3 and −1.7, and r²SCAN −0.6 and −2.5. All were low for oxides with empty d shells, and TASK averaged −0.7 in oxides and fluorides. VASP gives the levels, and our own scripts find the band edges. Any check in GPAW calls Libxc through a wrapper of our own for LAK and HLE17, and makes some of its PAW files afresh.", "caveats": ["In an insulator, potentials of this kind put the f levels of Gd too near the Fermi level. So a real gap that involves them usually comes out too small, and is often missing where the shell holds electrons.", "HLE17's authors scaled its exchange and correlation empirically, partly to match semiconductors' measured band gaps, and this crystal may have been among those used."]}, "notes": ["In an insulator, potentials of this kind put the f levels of Gd too near the Fermi level. So a real gap that involves them usually comes out too small, and is often missing where the shell holds electrons."], "values": {"band_gap_in_HLE17_in_eV": 0.57, "excess_of_the_least_direct_gap_over_the_band_gap_in_HLE17_in_eV": 0}, "structure": {"cell": {"a": 4.413, "b": 16.711, "c": 11.714}, "sites": [["Cs", "4c", 0, 0.2563, 0.25], ["Gd", "4a", 0, 0, 0], ["Zn", "4c", 0, 0.5403, 0.25], ["Te", "4c", 0, 0.9419, 0.25], ["Te", "8f", 0, 0.376, 0.5592]], "relaxed_in": "r²SCAN+rVV10", "starting_structure": "a measured one from the Crystallography Open Database"}, "notes_on_the_results": {"notes": ["Band gap in HLE17, by VASP, on the structure and in the magnetic order that r²SCAN+rVV10 gave: 0.57 eV, direct. That is in the zone of the magnetic cell, which is twice as large as the crystal's primitive cell and folds its bands.", "Band gap in r²SCAN+rVV10 itself, by our DFT code in the ground state: 1.79 eV, direct.", "Moments within atomic spheres in HLE17: Gd 6.77 μB (r²SCAN+rVV10 has 7.02)."]}, "run_times": {"this_calculation": ["VASP, HLE17 ground state and band-edge search, including its r²SCAN start (24 atoms, 12 k-points, spin-polarised): 3.2 h on 16 vCPUs (Intel Xeon)."]}}